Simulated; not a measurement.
{"formula": "C19H15BrN2O", "space_group": "P-1", "property": "relaxed structure and formation energy", "method": {"name": "r²SCAN+rVV10", "program": "dft", "known_error": "On molecular and organic crystals with hydrogen in our tests, none with a Hubbard U, it put 14 formation energies 0.1 eV per atom below their measured enthalpies, and made volumes 5% too small, on average. Its competing phases and elements may have used any of our builds. Put on one zero, their energies agreed within 0.13 meV per atom in nine of ten, but about one magnetic run in fifty ended in another state."}, "notes": ["The hull is built from a list of measured and predicted phases of these elements, in the same method. Most of those were relaxed by a learned potential and then loosely by DFT, which in a few left the potential's cell as it was.", "The formation energy leaves out zero-point energy, which matters with so much hydrogen, and in our tests those of compounds rich in N–H bonds lay 0.06 to 0.19 eV per atom below their measured enthalpies.", "The cohesive energy is relative to free atoms, and not to free molecules.", "An organic compound can lie far above the hull and still keep, since its bonds change only over high barriers.", "The groups are judged by their atoms' distances, and leave out bonds to metals.", "A label such as C1 counts that element's sites, in the structure's order.", "The formation energy is relative to graphite, H₂ molecules, O₂ molecules, N₂ molecules and solid Br₂.", "Our list of phases has no other structure of this formula, so none was compared."], "caution": "Some of these results are doubtful; see the notes after them.", "structure": {"cell": {"a": 8.498, "b": 8.918, "c": 10.985, "alpha": 68.74, "beta": 86.05, "gamma": 80.13}, "sites": [["C", "2i", 0.0146, 0.1819, 0.397], ["C", "2i", 0.0146, 0.2197, 0.1309], ["C", "2i", 0.016, 0.2429, 0.9919], ["C", "2i", 0.1289, 0.778, 0.7978], ["C", "2i", 0.1358, 0.7082, 0.0813], ["C", "2i", 0.1275, 0.7969, 0.6677], ["C", "2i", 0.1254, 0.3943, 0.7092], ["C", "2i", 0.1677, 0.7967, 0.1566], ["C", "2i", 0.1575, 0.1755, 0.3293], ["C", "2i", 0.1603, 0.1909, 0.1982], ["C", "2i", 0.1795, 0.4318, 0.5814], ["C", "2i", 0.1883, 0.2485, 0.8067], ["C", "2i", 0.2472, 0.5751, 0.0778], ["C", "2i", 0.2948, 0.3206, 0.5492], ["C", "2i", 0.3093, 0.754, 0.2254], ["C", "2i", 0.3064, 0.1359, 0.7747], ["C", "2i", 0.3556, 0.1737, 0.6439], ["C", "2i", 0.3877, 0.5307, 0.1488], ["C", "2i", 0.4197, 0.6202, 0.2223], ["H", "2i", 0.0144, 0.1698, 0.4988], ["H", "2i", 0.0374, 0.4807, 0.7359], ["H", "2i", 0.0809, 0.8991, 0.1609], ["H", "2i", 0.1336, 0.547, 0.5072], ["H", "2i", 0.2404, 0.7658, 0.8448], ["H", "2i", 0.2232, 0.5045, 0.0209], ["H", "2i", 0.2699, 0.1563, 0.3776], ["H", "2i", 0.2713, 0.187, 0.0449], ["H", "2i", 0.3334, 0.8239, 0.2827], ["H", "2i", 0.3374, 0.3506, 0.4492], ["H", "2i", 0.3417, 0.9755, 0.9626], ["H", "2i", 0.4436, 0.0854, 0.6193], ["H", "2i", 0.4761, 0.9347, 0.8507], ["H", "2i", 0.4713, 0.4247, 0.1474], ["H", "2i", 0.5291, 0.5856, 0.2779], ["O", "2i", 0.3014, 0.1785, 0.1379], ["N", "2i", 0.155, 0.2143, 0.9395], ["N", "2i", 0.3681, -0.0087, 0.8683], ["Br", "2i", 0.3252, 0.7887, 0.5765]], "relaxed_in": "r²SCAN+rVV10", "before_relaxation": {"source": "a measured one from the Crystallography Open Database", "space_group": "P-1", "cell": {"a": 8.45, "b": 9.421, "c": 11.141, "alpha": 68.94, "beta": 85.4, "gamma": 78.31}, "sites": [["C", "2i", 0.0131, 0.179, 0.3928], ["C", "2i", 0.0237, 0.2202, 0.1316], ["C", "2i", 0.0291, 0.2469, 0.9927], ["C", "2i", 0.1214, 0.7812, 0.8004], ["C", "2i", 0.1232, 0.7126, 0.0804], ["C", "2i", 0.1255, 0.8009, 0.6724], ["C", "2i", 0.1393, 0.4033, 0.7169], ["C", "2i", 0.1508, 0.8013, 0.1486], ["C", "2i", 0.1571, 0.177, 0.3288], ["C", "2i", 0.1658, 0.1959, 0.1989], ["C", "2i", 0.1839, 0.4369, 0.5897], ["C", "2i", 0.1983, 0.2615, 0.8078], ["C", "2i", 0.2361, 0.5825, 0.0847], ["C", "2i", 0.2873, 0.3261, 0.5545], ["C", "2i", 0.2894, 0.7604, 0.2197], ["C", "2i", 0.3033, 0.1493, 0.7725], ["C", "2i", 0.3438, 0.1844, 0.6433], ["C", "2i", 0.3721, 0.5433, 0.1568], ["C", "2i", 0.4008, 0.6305, 0.2237], ["H", "2i", 0.0087, 0.1668, 0.4796], ["H", "2i", 0.0684, 0.4773, 0.7419], ["H", "2i", 0.0755, 0.8891, 0.1468], ["H", "2i", 0.1445, 0.5331, 0.5287], ["H", "2i", 0.2169, 0.7688, 0.8423], ["H", "2i", 0.2197, 0.5218, 0.0386], ["H", "2i", 0.2515, 0.1629, 0.3727], ["H", "2i", 0.3, 0.2246, 0.0624], ["H", "2i", 0.3078, 0.8211, 0.2652], ["H", "2i", 0.3193, 0.3479, 0.469], ["H", "2i", 0.3333, 0.9873, 0.9419], ["H", "2i", 0.4109, 0.1097, 0.6167], ["H", "2i", 0.4268, 0.9386, 0.8396], ["H", "2i", 0.4468, 0.4547, 0.1601], ["H", "2i", 0.4945, 0.6028, 0.2716], ["O", "2i", 0.3112, 0.1895, 0.1436], ["N", "2i", 0.1697, 0.2284, 0.9419], ["N", "2i", 0.3618, 0.0074, 0.8626], ["Br", "2i", 0.326, 0.7964, 0.5847]]}}, "values": {"formation_energy_eV_per_atom": -0.041, "energy_above_hull_meV_per_atom": 228, "cohesive_energy_eV_per_atom": 5.18, "band_gap_eV": 1.8, "gap_is_direct": false, "least_direct_gap_eV": 1.88, "density_g_per_cm3": 1.6, "volume_Å3_per_atom": 10.06, "magnetic_order": "none", "covalent_groups_of_non_metals_per_formula_unit": {"C19H15BrN2O": 1}, "dimensions_of_bonding": 0, "is_polar": false, "nearest_neighbours_Å": {"H–N": 1.01, "H–O": 1.04, "C–H": 1.08, "C–N": 1.3, "C–O": 1.34, "C–C": 1.38, "C–Br": 1.9}, "neighbours": {"C1, C4, C7, C8, C9, C11, C13, C14, C15, C17, C18 and C19": "1 H at 1.08 to 1.09 Å and 2 C at 1.38 to 1.40 Å (C–C–C 119 to 121°)", "C2 and C5": "3 C at 1.40 to 1.48 Å", "C3, C12 and C16": "1 N at 1.30 to 1.40 Å and 2 C at 1.40 to 1.48 Å", "C6": "2 C at 1.38 and 1.39 Å (122° apart) and 1 Br at 1.90 Å", "C10": "1 O at 1.34 Å and 2 C at 1.39 and 1.42 Å", "H1, H2, H3, H4, H5, H6, H7, H9, H10, H12, H14 and H15": "1 C at 1.08 to 1.09 Å", "H8": "1 O at 1.04 Å, facing 1 N at 1.50 Å (O–H···N 153°)", "H11": "1 N at 1.01 Å, facing 1 O at 3.05 Å (N–H···O 138°, beyond van der Waals contact), with 1 N to the side at 2.37 Å (N–H···N 101°)", "H13": "1 N at 1.01 Å, facing 1 O at 1.97 Å (N–H···O 165°)", "O": "1 H at 1.04 Å and 1 C at 1.34 Å", "N1": "2 C at 1.30 and 1.40 Å (127° apart)", "N2": "2 H at 1.01 Å (116° apart) and 1 C at 1.37 Å", "Br": "1 C at 1.90 Å"}, "lowest_mixture_of_other_formulas": [{"formula": "C", "share_of_atoms": 0.461}, {"formula": "CH4", "space_group": "I-43m", "share_of_atoms": 0.197, "formation_energy_eV_per_atom": -0.258, "structure_is_from": "the Materials Project"}, {"formula": "NH3·H2O", "space_group": "Pbca", "share_of_atoms": 0.184, "formation_energy_eV_per_atom": -0.675}, {"formula": "NH4Br", "space_group": "P-43m", "share_of_atoms": 0.158, "formation_energy_eV_per_atom": -0.6, "structure_is_from": "the Materials Project"}], "energy_above_that_mixture_meV_per_atom": 228}, "measured": ["Measured at 295 K: a = 8.450 Å, b = 9.421 Å, c = 11.141 Å, α = 68.94°, β = 85.40° and γ = 78.31° (Acta Crystallographica E, 2007; COD 2214710). The relaxed volume is 5.7% smaller. In the measured cell, the relaxed fractional coordinates put every atom but H within 0.21 Å of its measured place, and every H within 0.57 Å. A measured place of H is often rough, above all where it was found with X-rays, which hardly see H and put it too near the atom that it is bonded to."], "notes_on_the_results": {"notes": ["DFT reaches this structure both by itself and after a learned potential has taken the relaxation's first steps. No distortion of lower symmetry was looked for, except any that an order of spins or orbitals brings, so the crystal may be unstable against one.", "Its volume ends 6% smaller than in the measured structure from which it began. The calculation leaves out thermal and zero-point expansion.", "The strongest bonds, judged by their lengths, form separate C₁₉H₁₅ON₂Br groups, and the shortest contact between those is H–O at 1.97 Å. Between atoms other than H it is O–N at 2.96 Å.", "No moments survive from a start with parallel spins.", "The band gap is indirect, from the zone-boundary point k = (0.5, 0.5, 0) to the zone-boundary point k = (0.5, 0.5, 0.5). The least direct gap lies at the zone-boundary point k = (0.5, 0.5, 0). Here k is in the reciprocal axes of the conventional cell.", "In our tests on crystals of molecules, so narrow a gap in r²SCAN+rVV10 was typically 25 to 40% narrower than HSE06's, which may itself be too narrow."]}, "run_times": {"relaxation_and_ground_state": ["The learned potential PET-MAD, first guess at the structure, which DFT may not use (76 atoms): 30 s on 4 vCPUs (Intel Xeon).", "r²SCAN+rVV10 single point, 2 runs (76 atoms, 12 k-points, spin-polarised): 17 to 19 s each on 16 vCPUs (AMD EPYC).", "r²SCAN+rVV10 relaxation, 5 runs (76 atoms): from 19 s (18 k-points, 2 steps) to 57 s (72 k-points, 2 steps) on 16 vCPUs, summing to 3.2 min.", "r²SCAN+rVV10 single point with band energies, 3 runs (76 atoms, 18 k-points): from 28 s (bands at 30 k-points) to 34 s (bands at 70 k-points) on 16 vCPUs, summing to 95 s.", "Together these used 88 vCPU-minutes."]}}